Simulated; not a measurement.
{"title": "SiH₂(g) + CH₃* → CH₂(SiH₃)*, at a surface C atom at a step's edge on otherwise H-covered 4H-SiC(0001) with bilayer steps", "sort": "insertion in a surface bond", "process": "epitaxy on 4H-SiC from the vapour, or its doping, pretreatment or contamination", "equation": "SiH₂(g) + CH₃* → CH₂(SiH₃)*", "surface": "H-covered 4H-SiC(0001) with bilayer steps: the face that ends in Si, with a strip of the top bilayer, four zigzag chains wide, that runs along ⟨11-20⟩ and repeats every eight. The slab is two atomic layers thinner between the strips. The site is at the edge that ends in atoms with one dangling bond each. At the other edge, a top atom of Si is bonded to the lower terrace, and one of C bears two H. The terraces are far narrower than an off-axis wafer's, and only one of the polytype's two sorts of bilayer is on top. Each dangling bond bears H, except at the reacting site. The site is two neighbouring atoms of a step's edge (C and C), of which the first bears CH₃ and the second H. The step takes place at the first of those two atoms. In the equation, * marks a group on the surface.", "molecules": ["silylene"], "series": [{"series": "insertion in a surface bond, as the face changes (reaction: SiH₂(g) + CH₃* → CH₂(SiH₃)*; crystal: 4H-SiC; cover of the other sites: H; other atom's group: H)", "what_changes": "the face", "here": "(0001) with bilayer steps, at a surface C atom at a step's edge"}, {"series": "insertion in a surface bond, as the reaction changes (crystal: 4H-SiC; face: (0001) with bilayer steps; cover of the other sites: H; other atom's group: H; at a surface C atom at a step's edge)", "what_changes": "the reaction", "here": "SiH₂(g) + CH₃* → CH₂(SiH₃)*"}], "method": {"slab": "The slab has 6 atomic layers, and was built at the bulk's r²SCAN+rVV10 lattice constants. Its lowest two layers are held, as is the underside's ending of H. The top's reconstruction and cover were chosen, and weren't tested against others. For this record DFT relaxed all but the 96 held atoms of the slab's 227 (Si₈₀C₈₁H₆₆), in a periodic cell of 12.30 by 21.30 Å at 90° (2.62 nm²) that is 22.5 Å high.", "dft": "Plane-wave PAW DFT in our DFT code, with a cutoff of 510 eV (around which the plane waves fade out), the single k-point (0.25, 0.25), Gaussian smearing of 0.02 eV and a dipole correction. Each gas is one molecule in a box, at the same cutoff. Structures were converged on r²SCAN+rVV10's own forces, to 0.03 eV/Å unless a doubt says otherwise, by our optimiser, in which a learned potential only chooses the next point. Each energy is then a single point with a search for lower electronic states, magnetic ones included. The values in HSE06-D3(BJ), rev-vdW-DF2, RPBE and ωB97M-V are such single points on r²SCAN+rVV10's structures, and not those methods' own minima or saddles. RPBE has no dispersion term, so can put a state that dispersion binds, as it does a large adsorbed molecule, far too high.", "search": "Paths were searched with the potential PET-MAD (PET-MAD-S 1.6, learned from r²SCAN without spin), with D3(BJ) added. From 3 choices of reacting atoms it relaxed 112 poses with the bonds half made, tried to climb from 16 of them to saddles, and drove the bonds from 10 other starts, and found 3 paths, repeats included. 3 of the lowest paths were then tried in DFT. The record gives one that runs downhill from the gas if there is one, and otherwise the lowest, preferring those without side reactions. Each saddle has a negative curvature in DFT, and was followed down on both sides. A lower path, or another reaction altogether, may exist. Any barrier between the gas and the path's start wasn't searched for in DFT.", "clusters": "A value “on a cluster” is the slab's in ωB97M-V, plus the named method's less ωB97M-V's on C2H12Si2, which is cut from each structure around the reacting atoms, with H on its 6 cut bonds. A gas is its own cluster. Those runs are our DFT code's, all-electron and scalar-relativistic, with the functionals in x2c-TZVPPall with added diffuse functions, and with no counterpoise correction. CCSD(T) is on restricted Hartree–Fock orbitals, with a frozen core and frozen natural orbitals, in x2c-TZVPPall, and MP2 adds the step to x2c-QZVPPall with diffuse functions, without extrapolating. Whatever the cluster leaves out, such as most of a molecule's binding by dispersion, stays the hybrid's. As a test of the cut, the change from r²SCAN+rVV10 to ωB97M-V in the barrier differs by 0.03 eV between cluster and slab, or 3% of that value.", "zero_point_terms": "They are harmonic, from the vibrations of 9 atoms at and around the reacting bonds, with all the others held. Each is for r²SCAN+rVV10's own states, and needn't suit a method whose value is between others.", "warnings": "The optimiser's points go through the program's interface for dynamics, which can warn of a trajectory's energy whenever the search jumps to an unrelated structure. A real change of electronic state at a given structure shows against its single point, and is then listed as a doubt."}, "known_errors": ["This sort of step hasn't been checked against measurements. Where 17 of our saddles' energies from the gas were set against experiments, mostly for small molecules on silicon and metals, r²SCAN+rVV10 was off by 0.38 eV on average (70% of their mean size), and too low in 16. On the same structures the error was 0.30 eV (55%) in rev-vdW-DF2, 0.28 eV (51%) in RPBE.", "In 94 random steps of this kind, a second search with two to four times the tries found a path more than 0.1 eV lower, or one with no barrier, in 6, where barriers averaged 1.0 eV. Six slower ones hadn't ended, and neither search can find a mechanism that wasn't among its routes.", "On our structures, mostly of non-metals, VASP's single points repeated 133 of r²SCAN+rVV10's barriers to 0.008 eV on average (1% of their mean size), and 159 reaction energies to 0.012 eV (1%). A finer k-mesh moved such values by under 0.01 eV on average (under 1%), and by 0.17 eV at most.", "Energies are electronic ones, extrapolated to no smearing, with no zero-point, thermal or entropy terms and no spin–orbit coupling. They hold for this slab and coverage, and the slab's size wasn't varied for this case."], "doubts": ["Some of these results are doubtful; see the notes after them."], "reacting_bonds": {"site_and_mechanism": "the Si atom enters the C–H bond", "bonds_to_form": ["Si228–C224", "Si228–H226"], "bonds_to_break": ["C224–H226"]}, "outcome": "One saddle was found on the path.", "values": [{"quantity": "barrier", "definition": "The energy of the saddle less that of the adsorbed complex. The path itself starts 0.39 eV above the latter, and no barrier between those two was calculated.", "eV": {"r²SCAN+rVV10": 1.05, "CCSD(T) on a cluster": 1.24, "HSE06-D3(BJ)": 1.26, "rev-vdW-DF2": 1.04, "RPBE": 1.01, "ωB97M-V": 1.38}, "agreement": "The slab's 4 methods with dispersion span 0.34 eV, or 32% of r²SCAN+rVV10's value.", "zero_point_term_to_add_eV": {"r²SCAN+rVV10": -0.05}}, {"quantity": "saddle's energy from the gas", "definition": "The energy of the saddle less that of the reactants apart. It's negative where the saddle lies below the gas's level.", "eV": {"r²SCAN+rVV10": 0.27, "CCSD(T) on a cluster": 0.65, "HSE06-D3(BJ)": 0.36, "rev-vdW-DF2": 0.31, "RPBE": 0.73, "ωB97M-V": 0.75}, "agreement": "The slab's 4 methods with dispersion agree on the sign, and span 0.48 eV, or 178% of r²SCAN+rVV10's value. RPBE, without dispersion, has the same sign as r²SCAN+rVV10.", "zero_point_term_to_add_eV": {"r²SCAN+rVV10": 0.01}}, {"quantity": "reverse barrier", "definition": "The energy of the saddle less that of the path's end.", "eV": {"r²SCAN+rVV10": 2.73, "CCSD(T) on a cluster": 2.9, "HSE06-D3(BJ)": 2.82, "rev-vdW-DF2": 2.53, "RPBE": 2.56, "ωB97M-V": 3.0}, "agreement": "The slab's 4 methods with dispersion span 0.47 eV, or 17% of r²SCAN+rVV10's value.", "zero_point_term_to_add_eV": {"r²SCAN+rVV10": -0.08}}, {"quantity": "adsorption energy", "definition": "The energy of the adsorbed complex less that of the reactants apart. It's negative where the gas binds, before it reacts. Only places near the reacting sites were searched.", "eV": {"r²SCAN+rVV10": -0.78, "CCSD(T) on a cluster": -0.59, "HSE06-D3(BJ)": -0.91, "rev-vdW-DF2": -0.73, "RPBE": -0.28, "ωB97M-V": -0.63}, "agreement": "The slab's 4 methods with dispersion agree on the sign, and span 0.28 eV, or 36% of r²SCAN+rVV10's value. RPBE, without dispersion, has the same sign as r²SCAN+rVV10.", "zero_point_term_to_add_eV": {"r²SCAN+rVV10": 0.06}}, {"quantity": "reaction energy", "definition": "The energy of the path's end less that of the reactants apart. It's negative where the step releases energy. The product is the minimum in which this path ends, and may not be the lowest.", "eV": {"r²SCAN+rVV10": -2.45, "CCSD(T) on a cluster": -2.25, "HSE06-D3(BJ)": -2.46, "rev-vdW-DF2": -2.22, "RPBE": -1.83, "ωB97M-V": -2.25}, "agreement": "The slab's 4 methods with dispersion agree on the sign, and span 0.24 eV, or 10% of r²SCAN+rVV10's value. RPBE, without dispersion, has the same sign as r²SCAN+rVV10.", "zero_point_term_to_add_eV": {"r²SCAN+rVV10": 0.09}}], "rate_constants": {"about": "log₁₀ of rates in s⁻¹ over one saddle at one site, by harmonic transition-state theory. Each takes its method's energies, and r²SCAN+rVV10's quantum vibrations of the atoms that the zero-point terms cover, with those under 50 cm⁻¹ raised to that. The spread is that of the methods with dispersion. It isn't the whole error, since tunnelling, other paths, anharmonic motion and the other atoms' entropy are left out. None is given where a barrier is too low for the theory, or from a molecule that the method binds by under 3kT. They haven't been checked against measurements, and aren't rates of growth or etching.", "tables": [{"of": "From the gas over the saddle. It's for a free site and an ideal gas at 1 Torr, and holds while adsorbed molecules mostly desorb again. None is given where they would mostly fill the site.", "rates": [{"celsius": 1100, "log10_per_second": {"r²SCAN+rVV10": 1.4, "CCSD(T) on a cluster": 0.0, "HSE06-D3(BJ)": 1.1, "rev-vdW-DF2": 1.2, "RPBE": -0.3, "ωB97M-V": -0.4}, "spread_in_decades": 1.8}, {"celsius": 1350, "log10_per_second": {"r²SCAN+rVV10": 1.6, "CCSD(T) on a cluster": 0.5, "HSE06-D3(BJ)": 1.4, "rev-vdW-DF2": 1.5, "RPBE": 0.2, "ωB97M-V": 0.2}, "spread_in_decades": 1.4}, {"celsius": 1600, "log10_per_second": {"r²SCAN+rVV10": 1.9, "CCSD(T) on a cluster": 0.9, "HSE06-D3(BJ)": 1.6, "rev-vdW-DF2": 1.8, "RPBE": 0.7, "ωB97M-V": 0.6}, "spread_in_decades": 1.3}]}, {"of": "From the adsorbed complex over the saddle. The molecule can desorb instead, so this doesn't rank gases by how readily they react.", "rates": [{"celsius": 1100, "log10_per_second": {"r²SCAN+rVV10": 8.0, "CCSD(T) on a cluster": 7.4, "HSE06-D3(BJ)": 7.3, "rev-vdW-DF2": 8.1, "RPBE": null, "ωB97M-V": 6.8}, "spread_in_decades": 1.3}, {"celsius": 1350, "log10_per_second": {"r²SCAN+rVV10": 8.6, "CCSD(T) on a cluster": 8.0, "HSE06-D3(BJ)": 7.9, "rev-vdW-DF2": 8.6, "RPBE": null, "ωB97M-V": 7.6}, "spread_in_decades": 1.0}, {"celsius": 1600, "log10_per_second": {"r²SCAN+rVV10": 9.0, "CCSD(T) on a cluster": 8.5, "HSE06-D3(BJ)": 8.5, "rev-vdW-DF2": 9.0, "RPBE": null, "ωB97M-V": 8.2}, "spread_in_decades": 0.8}]}, {"of": "Backwards from the path's end over the saddle.", "rates": [{"celsius": 1100, "log10_per_second": {"r²SCAN+rVV10": 3.9, "CCSD(T) on a cluster": 3.3, "HSE06-D3(BJ)": 3.6, "rev-vdW-DF2": 4.6, "RPBE": 4.5, "ωB97M-V": 2.9}, "spread_in_decades": 1.7}, {"celsius": 1350, "log10_per_second": {"r²SCAN+rVV10": 5.4, "CCSD(T) on a cluster": 4.9, "HSE06-D3(BJ)": 5.2, "rev-vdW-DF2": 6.0, "RPBE": 6.0, "ωB97M-V": 4.6}, "spread_in_decades": 1.4}, {"celsius": 1600, "log10_per_second": {"r²SCAN+rVV10": 6.6, "CCSD(T) on a cluster": 6.1, "HSE06-D3(BJ)": 6.3, "rev-vdW-DF2": 7.1, "RPBE": 7.0, "ωB97M-V": 5.8}, "spread_in_decades": 1.3}]}]}, "states": {"about": "All of these are r²SCAN+rVV10's, unless a key names another method. An atom's number is its place in the cell, and a bonded neighbour is any atom within about 1.3 times the sum of the covalent radii, which at a saddle can be a mere contact. Energies count from the surface before the step, with any arriving gas far away. An imaginary wavenumber is from DFT's curvature along a direction that the optimiser's model gave, so its size is a lower limit. Stiff vibrations are the harmonic ones above 1300 cm⁻¹, of the atoms around the reacting bonds alone. Bader's charges are left out where their basins were doubtful, and on a slab with covalent bonds between like atoms, where their signs can mislead. Löwdin's are on another scale, and are too positive by the electrons that their orbitals miss, as their mean shows. A slab's gap and edges are those of the whole thin slab at its k-points, surface states and underside included, so they aren't the material's own. Those points omit Γ, so they can overstate even the slab's gap, and serve only to compare states. Where a molecule has no bound empty level, its LUMO is a state of its box. The dipole is the whole cell's, and is positive where its positive end is on top.", "in_order": [{"state": "the surface before the step", "is": "a minimum", "lengths_Å": {"C224–H226": 1.09}, "stiff_vibrations_per_cm": [1403, 1485, 1499, 2141, 3017, 3093, 3122], "bonded_neighbours_Å": {"C224": "H227 1.09, H225 1.09, H226 1.09, C30 1.56", "H226": "C224 1.09"}, "loewdin_charges_e": {"C224": -0.44, "H226": 0.2, "mean of all atoms": 0.04}, "gap_eV": {"r²SCAN+rVV10": 3.36, "HSE06-D3(BJ)": 3.98}, "band_edges_from_the_vacuum_eV": {"r²SCAN+rVV10": {"highest_filled": -5.92, "lowest_empty": -2.56}, "HSE06-D3(BJ)": {"highest_filled": -6.31, "lowest_empty": -2.32}}, "dipole_e_Å": -2.35}, {"state": "the arriving gas", "is": "a molecule of SiH₂", "stiff_vibrations_per_cm": [2040, 2044], "bonded_neighbours_Å": {"Si228": "H230 1.52, H229 1.52"}, "loewdin_charges_e": {"Si228": 0.29, "mean of all atoms": 0.05}, "homo_lumo_gap_eV": {"r²SCAN+rVV10": 2.58, "HSE06-D3(BJ)": 3.01}}, {"state": "the adsorbed complex", "is": "a minimum off the path, the lowest that was found with the gas whole, which may lie at another site", "energy_eV": -0.78, "lengths_Å": {"Si228–H216": 1.72, "Si228–Si54": 3.27}, "bonded_neighbours_Å": {"Si54": "H216 1.56, C91 1.86, C90 1.86, C86 1.86", "H216": "Si54 1.56, Si228 1.72", "Si228": "H230 1.52, H229 1.52, H216 1.72"}, "loewdin_charges_e": {"Si54": 1.11, "H216": -0.14, "Si228": 0.06, "mean of all atoms": 0.04}, "gap_eV": {"r²SCAN+rVV10": 2.67, "HSE06-D3(BJ)": 3.31}, "dipole_e_Å": -2.59, "other_bonds_since_the_reactants": "H216–Si228 formed"}, {"state": "the path's start", "is": "a minimum", "energy_eV": -0.38, "lengths_Å": {"Si228–C224": 2.77, "Si228–H226": 1.93, "C224–H226": 1.14}}, {"state": "the saddle", "is": "a saddle", "energy_eV": 0.27, "lengths_Å": {"Si228–C224": 2.38, "Si228–H226": 1.51, "C224–H226": 1.65}, "angles_deg": {"H226–C224–Si228": 39, "C224–H226–Si228": 98}, "imaginary_wavenumber_per_cm": 1040, "stiff_vibrations_per_cm": [1461, 2142, 2142, 2180, 2186, 3092, 3194], "bonded_neighbours_Å": {"C224": "H227 1.08, H225 1.09, C30 1.53, Si228 2.38", "H226": "Si228 1.51", "Si228": "H230 1.49, H229 1.49, H226 1.51, C224 2.38"}, "loewdin_charges_e": {"C224": -0.34, "H226": 0.04, "Si228": 0.26, "mean of all atoms": 0.04}, "gap_eV": {"r²SCAN+rVV10": 2.66, "HSE06-D3(BJ)": 3.19}, "dipole_e_Å": -2.56}, {"state": "the path's end", "is": "a minimum", "energy_eV": -2.45, "lengths_Å": {"Si228–C224": 1.9, "Si228–H226": 1.48, "C224–H226": 2.85}, "stiff_vibrations_per_cm": [1442, 2139, 2206, 2207, 2237, 3000, 3090], "bonded_neighbours_Å": {"C224": "H227 1.09, H225 1.10, C30 1.57, Si228 1.90", "H226": "Si228 1.48", "Si228": "H226 1.48, H229 1.49, H230 1.49, C224 1.90"}, "loewdin_charges_e": {"C224": -0.54, "H226": -0.08, "Si228": 0.68, "mean of all atoms": 0.04}, "gap_eV": {"r²SCAN+rVV10": 3.36, "HSE06-D3(BJ)": 3.99}, "dipole_e_Å": -2.43}]}, "structures": {"about": "Positions in Å of the reacting groups and the atoms that hold them, with the vacuum along +z. The slab is periodic in its plane, so two bonded atoms may be printed a cell apart. The minima and saddles are r²SCAN+rVV10's.", "the path's start": "C30 4.60 9.65 12.21; C224 4.55 10.92 13.08; H225 3.56 11.37 13.16; H226 4.76 10.60 14.16; H227 5.24 11.70 12.79; Si228 5.82 11.54 15.47; H229 7.05 11.55 14.56; H230 5.35 12.89 14.93", "the saddle": "C30 4.60 9.65 12.22; C224 4.51 10.96 13.00; H225 3.50 11.33 13.16; H226 4.50 10.36 14.54; H227 5.13 11.76 12.64; Si228 5.45 11.36 15.16; H229 6.80 11.25 14.54; H230 4.96 12.74 14.88", "the path's end": "C30 4.61 9.65 12.22; C224 4.52 10.97 13.08; H225 3.47 11.24 13.24; H226 4.79 10.15 15.80; H227 4.92 11.83 12.55; Si228 5.26 11.16 14.82; H229 6.75 11.17 14.80; H230 4.80 12.50 15.25"}, "notes_on_the_results": {"doubts": ["The single point of the arriving gas has a force of 0.24 eV/Å, where the run that made its structure had 0.01."]}, "run_times": ["relaxations with the learned potential PET-MAD and D3(BJ) (227 atoms): 56 s on 8 vCPUs (AMD EPYC).", "search for the step's paths with the learned potential PET-MAD and D3(BJ) (230 atoms): 3,917 s on 16 vCPUs (AMD EPYC).", "r²SCAN+rVV10 relaxation in our DFT code, with the learned potential PET-MAD choosing the steps, 2 runs (227 to 230 atoms): 60 to 83 s each on 16 vCPUs (AMD EPYC).", "r²SCAN+rVV10 single point in our DFT code, with a search for lower electronic states, 5 runs (227 to 230 atoms): 116 to 411 s each on 16 vCPUs (AMD EPYC, Intel Xeon).", "r²SCAN+rVV10 relaxation of a molecule in our DFT code, with the learned potential PET-MAD choosing the steps (3 atoms): 16 s on 8 vCPUs (AMD EPYC).", "r²SCAN+rVV10 single point of a molecule in our DFT code, with a search for lower electronic states (3 atoms): 55 s on 8 vCPUs (AMD EPYC).", "r²SCAN+rVV10 search for saddles and their ends in our DFT code, with the learned potential PET-MAD choosing the steps (230 atoms): 1,070 s on 16 vCPUs (AMD EPYC).", "rev-vdW-DF2 single point of a molecule in our DFT code, with a search for lower electronic states (3 atoms): 14 s on 8 vCPUs (AMD EPYC).", "RPBE single point of a molecule in our DFT code, with a search for lower electronic states (3 atoms): 8 s on 8 vCPUs (AMD EPYC).", "HSE06-D3(BJ) single point of a molecule in our DFT code, with a search for lower electronic states (3 atoms): 20 s on 8 vCPUs (AMD EPYC).", "ωB97M-V single point of a molecule in our DFT code, with a search for lower electronic states (3 atoms): 45 s on 8 vCPUs (AMD EPYC).", "rev-vdW-DF2 single point in our DFT code, with a search for lower electronic states (227 atoms): 89 s on 16 vCPUs (AMD EPYC).", "RPBE single point in our DFT code, with a search for lower electronic states (227 atoms): 199 s on 16 vCPUs (Intel Xeon).", "HSE06-D3(BJ) single point in our DFT code, with a search for lower electronic states (227 atoms): 27 s on one H200.", "ωB97M-V single point in our DFT code, with a search for lower electronic states (227 atoms): 231 s on one H200.", "rev-vdW-DF2 single points on 3 structures in our DFT code, with a search for lower electronic states (230 atoms): 279 s on 16 vCPUs (AMD EPYC).", "RPBE single points on 3 structures in our DFT code, with a search for lower electronic states (230 atoms): 249 s on 16 vCPUs (AMD EPYC).", "HSE06-D3(BJ) single points on 3 structures in our DFT code, with a search for lower electronic states (230 atoms): 69 s on one H200.", "ωB97M-V single points on 3 structures in our DFT code, with a search for lower electronic states (230 atoms): 231 s on one H200.", "r²SCAN+rVV10 force constants by finite differences in our DFT code, 4 runs (227 to 230 atoms): 764 to 1,670 s each on 16 vCPUs (AMD EPYC).", "r²SCAN+rVV10 force constants by finite differences in our DFT code (3 atoms): 43 s on 8 vCPUs (AMD EPYC).", "single points of a molecule or a capped cluster in HSE06-D3(BJ), ωB97M-V, r²SCAN+rVV10, in a triple-zeta basis, in our DFT code, 5 runs (3 to 16 atoms): 4 to 20 s each on 8 vCPUs (AMD EPYC, Intel Xeon).", "CCSD(T) of a molecule or a capped cluster in a triple-zeta basis, with MP2 in a quadruple-zeta one, in our DFT code, 5 runs (3 to 16 atoms): 5 to 94 s each on 8 vCPUs (AMD EPYC)."]}